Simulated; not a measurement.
{"fragment": "MoF2", "formula": "MoF2", "face": "Mo₃Si(110)", "about": "Part of a network of reactions for the thermal atomic layer deposition of Mo3Si on itself. The slab was cut from the crystal at rev-vdW-DF2's lattice (a = 4.891 Å), and is 6.7 Å thick, with its lowest 44% of atoms held and Si outermost. In rev-vdW-DF2 it had the lowest surface energy of 15 endings of 5 low-index faces that aren't polar, each in its smallest cell, at chemical potentials midway between those of the film's equilibria with its two neighbouring solids. In rev-vdW-DF2's tests of this slab with Cl, CO and an adatom, a finer k-mesh than the energies' moved an energy of adsorption by up to 0.008 eV (0.5%), a wider cell (where the site was the same) by 0.005 eV (0.3%), and more held layers by 0.05 eV (3.1%), where the percentages are of those energies' mean size.", "method": "Plane-wave PAW DFT. rev-vdW-DF2 made the structures and vibrations, from starts that learned potentials proposed, and r²SCAN+rVV10, optB88-vdW and RPBE are single points on those structures. optB88-vdW is close kin to rev-vdW-DF2, so their agreement shows little, and RPBE has no dispersion, so it binds large fragments too weakly. A star marks what is adsorbed. Each fragment is alone in its cell on a clean face, where a film that grows is crowded and rough. Energies are electronic, with no zero-point energy unless they say so. The slab is Mo48Si24, with its lowest 32 atoms held, in a cell of 1.35 nm² by 22.5 Å, with a dipole correction. Its k-mesh is 2×2 shifted for structures and 3×3 shifted for energies, which are extrapolated from a Gaussian smearing of 0.2 eV. Each energy had a search for lower electronic states. rev-vdW-DF2's also tested for a magnet, and the other methods have spin only where it found one. Free molecules and solids were relaxed in rev-vdW-DF2 too, in cells and meshes of their own, and each method has one cutoff for them and the slab. Atoms count as bonded within 1.22 times the sum of their covalent radii plus 0.1 Å, and hollows of different stacking aren't told apart. Wavenumbers are with the slab held still, so by the reduced mass the stretch of a bond to one of its atoms is too low, by up to about half where that atom is much the lighter.", "search": "The learned potential PET-MAD relaxed 112 starts, which were made by docking it at random sites. It then tried 64 changes to the lowest. Another learned potential relaxed 144 more starts. DFT relaxed 5 of the proposed structures.", "known_errors": ["Against 9 binding energies of H, O and small molecules on Ru, Rh and Ir, derived from measurements, the mean absolute error was 0.33 eV (29% of the mean size) in rev-vdW-DF2, 0.49 (43%) in r²SCAN+rVV10, 0.33 (29%) in optB88-vdW and 0.29 (25%) in RPBE. In rev-vdW-DF2, all of them were too strong. RPBE's error is mostly that of NH₃ and two alkanes, which it binds too weakly or not at all. In rev-vdW-DF2, 7 differences between them of over 0.2 eV (0.61 on average) were 25% off, and 100% had the right sign. So rev-vdW-DF2 missed our pass mark (0.2 eV and 25%, with differences under 50% off and 85% right in sign). Trends between faces are barely tested. No measured case had a halogen, a precursor or a large ligand, or was on Mo or a compound.", "In all 26 whole reactions that were checked against tabulated enthalpies (of metal halides, carbonyls and RuO₄), all four methods put the way from the gaseous precursor to the film too far uphill, by a mean 1.6 to 1.9 eV a molecule (47% to 57% of the mean size). Their spread doesn't show this error, and how it's shared among the steps is unknown.", "A random 75 early fragments were searched again, about three times as hard and from another seed. In rev-vdW-DF2 that found a state over 0.1 eV lower (3% of a mean formation energy) in 6 of them, by at most 0.8 eV. The larger ones among them had had about 50 to 65 starts on PET-MAD, where later ones have 112."], "first_starts_that_became_something_else_on_PET-MAD": {"MoF* + F*": 10}, "formation_energy_eV": {"reaction": "Mo(solid) + 2 HF(g) → MoF2* + H2(g)", "rev-vdW-DF2": -1.17, "r²SCAN+rVV10": -1.21, "optB88-vdW": -1.34, "RPBE": -0.89, "range": "0.45 eV, 39% of their mean size (0.17 eV without RPBE)", "signs": "agree"}, "in_rev-vdW-DF2": {"bonded": "Mo to 3 Mo and 3 Si", "bonds_to_the_slab_Å": {"Mo1–Mo(s)": [2.5, 3.0, 3.0], "Mo1–Si(s)": [2.51, 2.95, 2.95]}, "own_bonds_Å": {"Mo1–F2": 1.9, "Mo1–F3": 1.9}, "bader_charge_e": -0.1, "bader_charges_e": {"Mo1": 1.15, "F2": -0.62, "F3": -0.62}, "work_function_eV": {"clean": 4.7, "with_it": 5.25}, "d_band_centre_of_the_bonded_atoms_when_clean_eV": -0.36, "largest_move_of_a_slab_atom_Å": 0.12, "wavenumbers_cm-1": "56 87 88 97 128 169 198 573 577", "poses_and_their_eV_above_it_on_the_structures_mesh": [["Mo to 3 Mo and 3 Si", 0.0], ["Mo to 3 Mo and 2 Si; F to 1 Mo", 0.01], ["Mo to 3 Mo and 3 Si; F to 1 Si", 0.02], ["Mo to 3 Mo and 2 Si", 0.04], ["Mo to 3 Mo and 3 Si; F to 1 Si (×2)", 0.19]], "structure_Å": "Mo1 0.00 0.00 1.11; F2 1.22 -0.72 2.38; F3 -1.09 0.90 2.38; Mo(s) -0.70 1.17 -1.56; Mo(s) 1.33 -0.27 -1.56; Mo(s) -1.09 -1.55 -0.52; Si(s) 1.31 1.86 0.06; Si(s) -2.71 0.38 0.02; Si(s) 1.26 -2.43 0.02"}, "run_times": ["a search for a fragment's poses with the learned potential PET-MAD (75 atoms): 511 s on 16 vCPUs (AMD EPYC).", "relaxations with a learned potential, and not DFT (75 atoms): 13 s on one shared H100.", "rev-vdW-DF2 relaxation of a slab, 6 runs (72 to 75 atoms): 31 to 197 s each on 16 vCPUs (AMD EPYC).", "rev-vdW-DF2 single point on a slab, with a search for lower electronic states, 4 runs (72 to 75 atoms): 19 to 370 s each on 16 vCPUs (AMD EPYC).", "r²SCAN+rVV10 single point on a slab, with a search for lower electronic states, 2 runs (72 to 75 atoms): 95 to 205 s each on 16 vCPUs (AMD EPYC).", "optB88-vdW single point on a slab, with a search for lower electronic states, 2 runs (72 to 75 atoms): 30 to 53 s each on 16 vCPUs (AMD EPYC).", "RPBE single point on a slab, with a search for lower electronic states, 2 runs (72 to 75 atoms): 39 to 54 s each on 16 vCPUs (AMD EPYC).", "rev-vdW-DF2 force constants of an adsorbate by finite differences in the DFT code (75 atoms): 313 s on 16 vCPUs (AMD EPYC)."]}